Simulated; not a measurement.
{"formula": "BiPoBr", "space_group": "P3m1", "property": "band gap", "method": {"name": "HSE06, without phonons or spin–orbit coupling, but for the values that name the coupling", "program": "dft", "known_error": "In our tests on 56 compounds of Tl, Pb or Bi, HSE06 without spin–orbit coupling missed the measured gap by 0.5 eV on average, and was usually too wide."}, "notes": ["The change that spin–orbit coupling makes to the gap is from HSE06 made self-consistent with it.", "In our tests on 16 gaps under 4 eV, HSE06 with the coupling was 0.2 eV narrower than measured on average, and it can be 1 eV narrower in an ionic crystal.", "The remaining notes are on the crystal's structure and ground state.", "Nearly all the compounds of Po from which the hull is built are copies of like elements' compounds, so a missing competing phase is likelier than usual."], "caution": "Some of these results are doubtful; see the notes after them.", "structure": {"cell": {"a": 4.341, "c": 6.566}, "sites": [["Bi", "1a", 0, 0, 0], ["Po", "1b", "1/3", "2/3", 0.2756], ["Br", "1c", "2/3", "1/3", 0.7106]], "relaxed_in": "r²SCAN+rVV10", "starting_structure": "a guess, made by putting other elements into another crystal's structure, with its cell estimated from like compounds, by learned potentials and a fit to DFT's volumes"}, "values": {"band_gap_eV": 1.17, "gap_type": "direct", "valence_top_at": "A", "conduction_bottom_at": "A", "least_direct_gap_eV": 1.17, "band_gap_with_spin_orbit_eV": 0.0}, "ground_state": {"method": "r²SCAN+rVV10", "program": "dft", "energy_above_hull_meV_per_atom": 0, "band_gap_eV": 0.95, "band_gap_with_spin_orbit_eV": 0.0, "magnetic_order": "none"}, "notes_on_the_results": {"notes": ["With the coupling, any gap is under 0.05 eV."]}, "run_times": {"this_property": ["HSE06 single point with band energies (3 atoms, 144 k-points, bands at 1 k-point): 27 s on 16 vCPUs (Intel Xeon).", "HSE06+SOC single point with band energies (3 atoms, 144 k-points, bands at 2 k-points): 2.5 min on 16 vCPUs (Intel Xeon).", "Together these used 47 vCPU-minutes."]}}